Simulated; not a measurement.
{"property": "migration barrier, by several methods", "host": "BN", "host_structure": "zinc-blende", "defect": "interstitial Al", "charge": 3, "unpaired_electrons": 0, "definition": "The highest point of the lowest path that was found on which the guest can travel without end in at least one direction, counted from the defect's lowest form (a form is a relaxed local minimum), at a fixed charge and spin. As for diffusion in equilibrium, the path needn't pass through that form, though a guest that starts there has to get out of it first. The guest may take a host atom's site while that atom stays beside it (within 3.3 Å for the lowest form, unless the path has a lower one, and about 4.7 Å on the way, or 0.3 Å more in the larger cell). It leaves out the energy to form the defect, and any trapping at others. That path is r²SCAN's, for travel in all three dimensions. A rough first look in r²SCAN tried the charges +3 and +1. This one was taken as the lowest of those over part of the gap. It needn't be the stable one at a given Fermi level.", "in_every_method": "The structures are r²SCAN's, in fixed supercells on the host's r²SCAN lattice, and the other methods' values are at those. A method shares the doubts of those that it builds on. There is no zero-point, thermal or spin–orbit term, and the two functionals have no added dispersion term. The values are for supercells with no spin polarisation, and a state with opposite moments on two parts of the defect can be lower. A charged cell has a uniform background, and no correction, which would nearly cancel in a barrier.", "check_against_measurements": "Only the two functionals were set against measurements of anything like this defect. The search can miss a lower form or path, which no later method would mend, and a measured barrier can include trapping or be along a harder direction.", "methods": [{"method": "r²SCAN", "program": "dft", "how": "Plane-wave PAW DFT, on the host's r²SCAN lattice, with the supercell fixed and all atoms free. Forms were relaxed from many starts and joined by climbing-image elastic bands, in r²SCAN at 420 eV, in 128 sites with one mean-value k-point. The search then went on from its low forms and hops in 432 sites with the Γ point. In all it took 132 relaxations and 96 bands in r²SCAN. r²SCAN's barrier is from single points on the deciding structures, at 520 eV with one mean-value k-point. Those runs were made earlier, and aren't among the times below.", "known_error": "It missed 10 loosely measured barriers of interstitials, most in nitrides, by 0.43 eV on average (at worst 1.15 too low).", "barrier_eV": 2.57}, {"method": "HSE06", "program": "dft", "how": "r²SCAN's value, plus the change from r²SCAN to HSE06 in self-consistent single points, in 128 sites at 520 eV with one mean-value k-point.", "known_error": "With its own structures it did about as well as r²SCAN on those.", "barrier_eV": 2.67}, {"method": "RPA+ on r²SCAN's orbitals", "program": "dft", "how": "r²SCAN's value, plus the change from r²SCAN to exact exchange with random-phase correlation and a local short-range correction, evaluated once on r²SCAN's orbitals. That is for the whole cell of 128 sites at 500 eV, without the cores' correlation, at the one k-point (½, ½, 0).", "known_error": "It wasn't checked on this sort of defect, and was no nearer than r²SCAN to other guests' measured barriers. Another k-point moved its change by up to 0.24 eV in a test with a small gap, and by 0.03 or less in four others.", "barrier_eV": 2.67, "each_run_with_its_scf": ["12.7 minutes on 32 vCPUs, with 21 GiB", "13.6 minutes on 32 vCPUs, with 21 GiB"]}, {"method": "RPA+ on HSE06's orbitals", "program": "dft", "how": "HSE06's value, plus the change from HSE06 to exact exchange with random-phase correlation and a local short-range correction, evaluated once on HSE06's orbitals. That is for the whole cell of 128 sites at 500 eV, without the cores' correlation, at the one k-point (½, ½, 0).", "known_error": "It wasn't checked on this sort of defect, and was no nearer than r²SCAN to other guests' measured barriers. Other k-points moved its change by up to 0.05 eV in five hops in Si and Ge.", "barrier_eV": 2.67, "each_run_with_its_scf": ["15.6 minutes on 32 vCPUs, with 27 GiB", "13.9 minutes on 32 vCPUs, with 27 GiB"]}, {"method": "CCSD(T) embedded in RPA+", "program": "dft", "how": "The value in RPA+ on HSE06's orbitals, plus the change when coupled cluster with singles, doubles and perturbative triples replaces it for 80 electrons on and around 1 Al, 2 B and 10 N, in the same cell and at the same k-point. It keeps about 8 to 11 virtual natural orbitals for each occupied one, with an MP2 correction for more. The rest of the crystal stays in RPA+.", "known_error": "It wasn't checked on this sort of defect, and was no nearer than r²SCAN to other guests' measured barriers. A larger region or more virtual orbitals moved it by up to 0.03 eV in five simple closed-shell hops.", "barrier_eV": 2.7, "each_run_with_its_scf_and_rpa": ["65.7 minutes on 60 vCPUs, with 44 GiB", "69.6 minutes on 60 vCPUs, with 44 GiB"]}], "warnings_in_those_runs": {"correlation_precision": "With these settings, the correlated method runs partly below double precision."}, "structures": {"about": "r²SCAN's places in the smaller cell, in Å, of the atoms near the change, at the minimum and then at the saddle, where like atoms are paired by nearness. The saddle needn't lie beside the minimum, so the arrows needn't show a single hop, and an atom's periodic image may be nearer to the guest than the place that is shown. A star marks CCSD(T)'s region.", "unit_cell_ang": [[3.61, 0.0, 0.0], [0.0, 3.61, 0.0], [0.0, 0.0, 3.61]], "supercell_ang": [[0.0, 7.219, 7.219], [7.219, 0.0, 7.219], [7.219, 7.219, 0.0]], "atoms": ["Al* 0.00 0.00 0.00 → 1.34 0.40 0.41", "B* -1.86 -1.86 0.12 → -0.44 -0.34 0.11", "B* -1.87 -1.87 -1.87 → -1.90 -1.90 -0.01", "N* -1.03 -1.03 -1.03 → -1.01 -0.98 -0.98", "N* -1.04 0.98 0.98 → -0.94 0.84 0.87", "N* -0.93 -2.74 0.90 → -0.97 -2.78 0.89", "N* -2.74 -0.92 0.90 → -2.75 -0.94 0.89", "N* -2.72 -2.72 -0.95 → -2.74 -2.75 -0.94", "N* -2.72 -0.95 -2.72 → -2.72 -0.93 -2.73", "N* -0.95 -2.72 -2.72 → -0.92 -2.75 -2.75", "N* 0.98 -1.04 0.98 → 0.69 -1.10 0.82", "N* 0.98 0.98 -1.04 → 0.95 1.06 -1.10", "N* 2.68 0.88 0.88 → 2.85 0.82 1.05", "B -3.80 -1.82 -1.83 → -3.64 -1.83 -1.83", "B -1.82 -3.80 -1.83 → -1.82 -3.65 -1.84", "B -1.83 -1.83 -3.80 → -1.82 -1.84 -3.64", "B 1.80 -0.04 1.80 → 2.09 0.11 2.19", "B 1.80 1.80 -0.04 → 1.65 2.19 -0.33", "B -1.86 0.12 -1.86 → -1.86 -0.02 -1.84", "B 0.12 -1.86 -1.86 → -0.02 -1.86 -1.86", "N 2.69 -0.92 -0.92 → 2.63 -0.88 -0.88", "B -1.85 0.00 1.83 → -1.88 -0.06 1.83", "B 0.00 -1.85 1.83 → -0.09 -1.91 1.83", "N 0.87 0.88 2.68 → 0.92 0.87 2.70", "N 0.87 2.68 0.88 → 0.89 2.70 0.84", "B -0.04 1.80 1.80 → -0.03 1.78 1.78", "B 1.83 -1.85 0.00 → 1.73 -1.92 -0.05", "B 1.83 0.00 -1.85 → 1.80 0.02 -1.91", "B 3.59 -0.03 -0.03 → 3.67 -0.05 0.02", "B -3.68 -3.68 0.02 → -3.62 -3.61 -0.01", "B -3.64 -1.84 1.80 → -3.65 -1.83 1.80", "B -1.84 -3.64 1.80 → -1.85 -3.65 1.80", "B -0.02 -3.64 -0.02 → -0.04 -3.67 -0.02", "B -1.85 1.83 0.00 → -1.85 1.79 -0.05", "B -3.64 -0.01 -0.01 → -3.65 -0.02 -0.02", "B 0.00 1.83 -1.85 → -0.07 1.85 -1.90", "N -0.93 -0.92 2.69 → -0.95 -0.94 2.70", "N -2.74 0.90 -0.92 → -2.73 0.88 -0.93", "N -2.74 -2.73 2.69 → -2.74 -2.73 2.70", "N -4.54 -2.73 0.88 → -4.54 -2.73 0.88", "N -2.74 -4.53 0.88 → -2.74 -4.54 0.88", "N -4.55 -2.73 -2.73 → -4.53 -2.72 -2.75", "N -2.73 -4.55 -2.73 → -2.72 -4.54 -2.75", "N -2.73 -2.73 -4.55 → -2.72 -2.75 -4.55", "N 0.89 -2.74 -0.92 → 0.86 -2.77 -0.95", "N -4.56 -0.92 -0.92 → -4.54 -0.93 -0.93", "N -0.92 -4.55 -0.92 → -0.93 -4.55 -0.93", "N -0.93 2.69 -0.92 → -0.94 2.70 -0.94", "N -0.92 -0.92 -4.55 → -0.92 -0.93 -4.53", "N 0.89 -0.92 -2.74 → 0.87 -0.91 -2.73", "N -0.93 0.90 -2.74 → -0.93 0.88 -2.73", "N 2.70 -0.93 2.70 → 2.73 -0.98 2.76", "B -3.64 -3.64 -3.64 → -3.63 -3.64 -3.65", "N 2.70 2.70 -0.93 → 2.74 2.76 -0.98", "B 3.57 1.78 1.78 → 3.66 1.83 1.85", "B -0.02 -0.02 -3.64 → -0.02 -0.02 -3.64", "B -3.68 0.02 -3.68 → -3.56 -0.01 -3.56", "B 0.02 -3.68 -3.68 → -0.01 -3.64 -3.64"]}, "run_times": ["r²SCAN single point, in the DFT code, 2 runs (129 atoms): 9 to 10 s each on 16 vCPUs (AMD EPYC).", "HSE06 single point, in the DFT code, 2 runs (129 atoms): 26 to 30 s each on 16 vCPUs (AMD EPYC).", "RPA+ single point on r²SCAN's orbitals, in the DFT code, 2 runs (129 atoms): 766 to 818 s each on 32 vCPUs (AMD EPYC).", "RPA+ single point on HSE06's orbitals, in the DFT code, 2 runs (129 atoms): 836 to 936 s each on 32 vCPUs (AMD EPYC).", "CCSD(T) within RPA+ single point on HSE06's orbitals, in the DFT code, 2 runs (129 atoms): 3,944 to 4,178 s each on 60 vCPUs (Intel Xeon)."]}